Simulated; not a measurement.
{"formula": "BaSr(CO3)2", "space_group": "C2/c", "property": "phonon spectrum", "method": {"name": "harmonic phonons by finite displacements in r²SCAN", "program": "The DFT code for the forces and phonopy 4.13 for the interpolation, with our own scripts for the force constants and sums", "known_error": "In our tests of r²SCAN on insulators without moments, the highest optical frequency at Γ, without any longitudinal shift, was typically 1.3% from the measured one (91 crystals) and the entropy at 298 K 1.2% (62), with nine in ten within about 6 and 4%, but one soft polar mode was 30% too low."}, "notes": ["The force constants are from frozen waves at 6 distinct wavevectors, on a superlattice that is at least 13 Å across.", "The LO–TO splitting is from Born charges and ε∞ found by perturbation theory with r²SCAN.", "The optical frequencies at Γ are without the shift of the longitudinal modes.", "The sums over the modes are given whether or not the crystal survives to each temperature, and leave out anharmonicity and thermal expansion.", "An instability between the calculated wavevectors could be missed, as could a weak one to a uniform strain.", "The Debye temperature is that of a Debye spectrum with the same mean frequency, and can lie far from the usual one, which rests on the sound waves.", "The dispersion's lines are in the reciprocal axes of the conventional cell, and run from Γ up to the wave that doubles the primitive cell. A point with * is interpolated, which is least sure for the lowest branches, and can make a real mode imaginary. At ζ = 0 the longitudinal modes have their shift for that direction.", "Wavevectors q are in the reciprocal axes of the conventional cell. After ≡ comes the shortest equivalent one.", "The remaining notes are on the crystal's structure and ground state.", "The gap in r²SCAN is typically 20 to 30% too narrow, by our tests."], "structure": {"cell": {"a": 8.672, "b": 10.243, "c": 7.024, "beta": 111.14}, "sites": [["Ba", "4e", 0, 0.1452, 0.25], ["Sr", "4e", 0, 0.5985, 0.25], ["C", "8f", 0.2475, 0.3802, 0.28], ["O", "8f", 0.1074, 0.3809, 0.1302], ["O", "8f", 0.1711, 0.2266, 0.6656], ["O", "8f", 0.1997, 0.0135, 0.6187]], "relaxed_in": "r²SCAN", "starting_structure": "a calculated one from the Alexandria database"}, "values": {"has_imaginary_modes": false, "highest_frequency_cm-1": 1548, "optical_frequencies_at_gamma_cm-1": [72, 83, 93, 94, 96, 97, 101, 107, 119, 126, 127, 142, 146, 156, 157, 160, 160, 165, 168, 180, 185, 185, 193, 198, 201, 208, 219, 222, 227, 228, 234, 281, 282, 684, 686, 688, 692, 700, 702, 706, 710, 863, 863, 864, 865, 1084, 1084, 1086, 1087, 1399, 1419, 1444, 1445, 1452, 1459, 1461, 1476], "highest_longitudinal_frequency_at_gamma_cm-1": 1548, "frequencies_at_zone_boundary_cm-1": {"q = (0, 0, 1/2)": [47, 47, 58, 58, 76, 76, 81, 81, 106, 106, 113, 113, 131, 131, 140, 140, 154, 154, 159, 159, 172, 172, 189, 189, 192, 192, 210, 210, 212, 212, 228, 228, 246, 246, 286, 286, 685, 685, 690, 690, 703, 703, 708, 708, 864, 864, 864, 864, 1085, 1085, 1086, 1086, 1429, 1429, 1452, 1452, 1457, 1457, 1469, 1469], "q = (1/2, 1/2, 0)": [48, 58, 69, 74, 85, 91, 95, 96, 104, 113, 127, 129, 130, 135, 136, 149, 157, 159, 164, 165, 166, 173, 173, 185, 186, 197, 200, 206, 209, 218, 222, 227, 246, 249, 280, 284, 686, 686, 687, 688, 700, 704, 704, 706, 863, 864, 865, 865, 1085, 1086, 1086, 1086, 1421, 1426, 1434, 1446, 1464, 1471, 1488, 1523], "q = (1/2, 1/2, 1/2)": [48, 65, 68, 79, 79, 86, 92, 95, 110, 117, 126, 129, 133, 138, 141, 146, 154, 155, 158, 164, 165, 173, 178, 186, 186, 190, 204, 206, 211, 215, 223, 234, 246, 256, 272, 282, 685, 686, 686, 692, 699, 701, 705, 706, 863, 863, 866, 866, 1084, 1085, 1087, 1087, 1418, 1419, 1437, 1445, 1456, 1465, 1488, 1502], "q = (1, 0, 0) ≡ (0, 1, 0)": [59, 69, 72, 78, 87, 89, 97, 97, 119, 124, 131, 132, 135, 145, 146, 150, 153, 159, 163, 167, 171, 174, 175, 178, 185, 197, 202, 209, 214, 218, 219, 221, 237, 246, 278, 282, 684, 685, 687, 689, 698, 702, 702, 703, 863, 863, 864, 866, 1085, 1085, 1087, 1088, 1410, 1422, 1440, 1442, 1456, 1475, 1505, 1540], "q = (1, 0, 1/2)": [68, 68, 77, 77, 86, 86, 106, 106, 109, 109, 128, 128, 141, 141, 153, 153, 158, 158, 165, 165, 170, 170, 177, 177, 186, 186, 204, 204, 210, 210, 231, 231, 255, 255, 271, 271, 685, 685, 687, 687, 700, 700, 702, 702, 863, 863, 865, 865, 1086, 1086, 1086, 1086, 1418, 1418, 1436, 1436, 1456, 1456, 1522, 1522]}, "dispersion_cm-1": {"(ζ, 0, 0)": {"ζ = 0": [0, 0, 0, 72, 83, 93, 94, 97, 98, 101, 107, 121, 126, 127, 142, 147, 156, 160, 160, 160, 165, 180, 185, 185, 193, 198, 201, 201, 214, 219, 222, 227, 234, 278, 281, 282, 685, 686, 688, 692, 700, 702, 706, 710, 863, 864, 864, 865, 1084, 1084, 1086, 1087, 1419, 1444, 1445, 1449, 1459, 1461, 1476, 1505], "ζ = 1/2*": [53, 53, 75, 78, 83, 89, 93, 97, 100, 112, 120, 124, 126, 131, 144, 146, 152, 160, 163, 165, 171, 174, 178, 181, 188, 199, 206, 207, 213, 214, 217, 229, 242, 256, 279, 284, 684, 685, 688, 690, 701, 703, 705, 705, 863, 863, 865, 865, 1084, 1085, 1086, 1087, 1423, 1427, 1434, 1449, 1455, 1471, 1493, 1520], "ζ = 1": [59, 69, 72, 78, 87, 89, 97, 97, 119, 124, 131, 132, 135, 145, 146, 150, 153, 159, 163, 167, 171, 174, 175, 178, 185, 197, 202, 209, 214, 218, 219, 221, 237, 246, 278, 282, 684, 685, 687, 689, 698, 702, 702, 703, 863, 863, 864, 866, 1085, 1085, 1087, 1088, 1410, 1422, 1440, 1442, 1456, 1475, 1505, 1540]}, "(0, ζ, 0)": {"ζ = 0": [0, 0, 0, 72, 83, 93, 94, 96, 97, 101, 107, 119, 126, 135, 142, 147, 157, 158, 160, 160, 165, 168, 180, 185, 191, 193, 201, 208, 212, 219, 227, 228, 234, 273, 281, 293, 684, 686, 688, 693, 700, 702, 706, 711, 863, 863, 865, 865, 1084, 1084, 1086, 1087, 1399, 1444, 1445, 1452, 1457, 1459, 1461, 1548], "ζ = 1/2*": [33, 43, 73, 75, 83, 88, 90, 109, 109, 110, 123, 126, 132, 134, 143, 148, 152, 155, 159, 165, 167, 173, 178, 181, 186, 197, 203, 204, 214, 216, 225, 226, 235, 261, 280, 286, 684, 686, 687, 692, 699, 701, 705, 706, 863, 863, 864, 865, 1084, 1084, 1087, 1089, 1404, 1436, 1443, 1445, 1459, 1460, 1487, 1544], "ζ = 1": [59, 69, 72, 78, 87, 89, 97, 97, 119, 124, 131, 132, 135, 145, 146, 150, 153, 159, 163, 167, 171, 174, 175, 178, 185, 197, 202, 209, 214, 218, 219, 221, 237, 246, 278, 282, 684, 685, 687, 689, 698, 702, 702, 703, 863, 863, 864, 866, 1085, 1085, 1087, 1088, 1410, 1422, 1440, 1442, 1456, 1475, 1505, 1540]}, "(0, 0, ζ)": {"ζ = 0": [0, 0, 0, 72, 83, 93, 94, 96, 97, 101, 107, 126, 126, 127, 142, 147, 156, 160, 160, 162, 165, 169, 185, 185, 193, 198, 199, 201, 208, 219, 222, 227, 234, 281, 282, 289, 685, 686, 688, 692, 700, 702, 706, 710, 863, 864, 865, 866, 1084, 1084, 1086, 1087, 1419, 1444, 1445, 1452, 1459, 1461, 1476, 1480], "ζ = 1/4*": [28, 29, 65, 66, 75, 83, 88, 92, 98, 108, 109, 112, 120, 129, 142, 147, 153, 158, 162, 165, 165, 169, 185, 187, 187, 194, 208, 208, 210, 214, 226, 231, 236, 266, 283, 289, 685, 685, 689, 692, 701, 703, 707, 709, 863, 864, 864, 865, 1084, 1085, 1086, 1087, 1422, 1439, 1449, 1452, 1458, 1459, 1471, 1476], "ζ = 1/2": [47, 47, 58, 58, 76, 76, 81, 81, 106, 106, 113, 113, 131, 131, 140, 140, 154, 154, 159, 159, 172, 172, 189, 189, 192, 192, 210, 210, 212, 212, 228, 228, 246, 246, 286, 286, 685, 685, 690, 690, 703, 703, 708, 708, 864, 864, 864, 864, 1085, 1085, 1086, 1086, 1429, 1429, 1452, 1452, 1457, 1457, 1469, 1469]}}, "density_of_states": {"bin_width_cm-1": 100, "percent_of_modes": [13, 31, 16, 0, 0, 0, 8, 5, 7, 0, 7, 0, 0, 0, 12, 2]}, "mean_frequency_cm-1": 512, "mean_frequency_by_element_cm-1": {"Ba": 98, "Sr": 140, "C": 1004, "O": 479}, "debye_temperature_of_the_mean_frequency_K": 982, "widest_gap_cm-1": 391, "branch_groups": [{"branches": 36, "range_cm-1": [0, 293], "kinetic_energy_percent": {"O": 60, "Ba": 17, "Sr": 17}}, {"branches": 8, "range_cm-1": [684, 711], "kinetic_energy_percent": {"O": 92}}, {"branches": 4, "range_cm-1": [863, 871], "kinetic_energy_percent": {"C": 79, "O": 21}}, {"branches": 4, "range_cm-1": [1084, 1089], "kinetic_energy_percent": {"O": 100}}, {"branches": 8, "range_cm-1": [1399, 1548], "kinetic_energy_percent": {"C": 73, "O": 27}}], "zero_point_energy_meV_per_atom": 95.2, "vibrational_free_energy_meV_per_atom": {"50 K": 95, "100 K": 93, "200 K": 81, "298 K": 62, "600 K": -28, "1000 K": -196}, "vibrational_entropy_J_per_K_mol_atoms": {"50 K": 2.1, "100 K": 7.1, "200 K": 15.4, "298 K": 21.5, "600 K": 34.6, "1000 K": 45.9}, "isochoric_heat_capacity_J_per_K_mol_atoms": {"50 K": 4.5, "100 K": 9.8, "200 K": 14.0, "298 K": 16.4, "600 K": 20.9, "1000 K": 23.1}, "isochoric_specific_heat_at_298_K_J_per_g_K": 0.476, "mean_on_site_force_constant_N_per_m": {"Ba": 95, "Sr": 120, "C": 888, "O": 375}, "rms_displacement_along_one_axis_at_298_K_Å": {"Ba": 0.098, "Sr": 0.092, "C": 0.098, "O": 0.124}, "rms_displacement_along_one_axis_at_0_K_Å": {"Ba": 0.039, "Sr": 0.041, "C": 0.054, "O": 0.068}, "rms_displacement_by_axis_at_298_K_Å": {"Ba": {"a": 0.101, "b": 0.094, "c": 0.102}, "Sr": {"a": 0.096, "b": 0.091, "c": 0.09}, "C": {"a": 0.097, "b": 0.098, "c": 0.1}, "O": {"a": 0.134, "b": 0.116, "c": 0.134}}}, "ground_state": {"method": "r²SCAN", "program": "dft", "energy_above_hull_meV_per_atom": 15, "magnetic_order": "none"}, "notes_on_the_results": {"notes": ["The zone's boundary is listed only where a wave doubles the cell. The softest mode there has 44% of its kinetic energy on Ba, 26% on Sr and 24% on O."]}, "run_times": {"this_property": ["r²SCAN single point (20 atoms, 4×4×4 k-mesh): 14 s on 4 vCPUs (AMD EPYC).", "r²SCAN single point, 138 runs: from 7 s (20 atoms, 4×4×4 k-mesh) to 27 s (40 atoms, 32 k-points) on 16 vCPUs (AMD EPYC), summing to 43 min.", "r²SCAN DFPT permittivity and Born charges with their ground state (20 atoms, 36 k-points, further k-points of its own for the field's response): 16 s on 16 vCPUs (AMD EPYC).", "phonopy, phonon spectrum and thermal properties from given force constants (20 atoms): 5 s on 4 vCPUs (AMD EPYC).", "phonopy, phonon density of states from given force constants (20 atoms): 2 s on 4 vCPUs (AMD EPYC).", "phonopy, phonon dispersion from given force constants (20 atoms): 1 s on 4 vCPUs (AMD EPYC).", "Together these used 12 vCPU-hours."]}}